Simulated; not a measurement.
{"formula": "MgHg2Se2S", "space_group": "Cmc2_1", "property": "refractive index and optical absorption", "method": {"name": "r²SCAN+rVV10 by independent particles, moved to HSE06's gap, without excitons, local fields, phonons or spin–orbit coupling", "program": "dft", "known_error": "In our tests on 54 crystals with direct gaps over 1.2 eV, it missed the refractive index measured below the gap by 3% on average, while Abbe numbers were about a quarter too high, and absorption near the edge was often only half the measured."}, "notes": ["If p, d or f levels of Hg form a band edge, spin–orbit coupling mixes them, which can shrink the spread between polarisations.", "The onsets share the error of HSE06's gap. In our tests on 150 semiconductors to which it gave 1 to 4 eV, HSE06 missed the measured gap by 0.3 eV on average, and was up to about 1 eV too narrow in ionic ones.", "The remaining notes are on the crystal's structure and ground state.", "Without spin–orbit coupling, a narrow gap in r²SCAN+rVV10 of a compound of Sb, Te, Hg or Tl can be too wide as well as too narrow."], "caution": "Some of these results are doubtful; see the notes after them.", "values": {"refractive_index_at_long_wavelengths": 2.63, "electronic_permittivity": 6.89, "refractive_index_at_589_nm": 2.82, "refractive_index_at_589_nm_by_polarisation": {"along a": 2.79, "along b": 2.82, "along c": 2.86}, "birefringence_at_long_wavelengths": 0.024, "birefringence_at_589_nm": 0.072, "abbe_number": null, "onset_of_direct_absorption_at_1_per_μm_eV": 1.34, "onset_above_band_gap_eV": 0.06, "onset_of_direct_absorption_at_10_per_μm_eV": 2.59, "direct_absorption_at_589_nm_per_μm": 7.1, "efficiency_of_an_ideal_solar_cell_0.5_μm_thick_by_direct_absorption_percent": 31.2}, "structure": {"cell": {"a": 12.689, "b": 7.304, "c": 6.915}, "sites": [["Mg", "4a", 0, 0.1529, 0], ["Hg", "8b", 0.1619, 0.3232, 0.4789], ["Se", "8b", 0.1591, 0.3288, 0.8652], ["S", "4a", 0, 0.1498, 0.3524]], "relaxed_in": "r²SCAN+rVV10", "starting_structure": "a calculated one from the Alexandria database"}, "ground_state": {"method": "r²SCAN+rVV10", "program": "dft", "energy_above_hull_meV_per_atom": 85, "magnetic_order": "none"}, "notes_on_the_results": {"notes": ["Every transition is moved up by 0.52 eV, which makes the least direct gap 1.28 eV, as in HSE06. That is also its band gap.", "The transition across r²SCAN+rVV10's least direct gap, at Γ, is allowed: its Kane energy 2|p|²/m is 2.58 eV, as a mean over polarisations (7.8 along a, 0.00 along b and 0.00 along c). Another strong transition lies only 0.05 eV higher, and isn't counted.", "Some polarisation reaches 1 per μm at 1.30 eV, and at 1.47 eV all of them do, a spread of 0.17 eV. By axis, it is first reached at 1.30 eV along a, 1.35 eV along b and 1.47 eV along c.", "Up to 8 eV, the mean ε₂, smoothed, has peaks of 7.7 at 4.3 eV and 7.3 at 6.8 eV.", "Light of 589 nm lies above the direct gap, so the index there is the real part of a complex one, which we haven't tested and which can change fast with the wavelength. The mean index rises by 0.0309 from 656 to 486 nm, for an Abbe number of 58.9, which doesn't count, since the crystal absorbs at or near those wavelengths.", "Sunlight (AM1.5G) offers 36.3 mA/cm² above the band gap of 1.28 eV, of which a film 500 nm thick on a mirror, with no reflection at its front, absorbs 34.4. With only the radiative loss of a perfect absorber with that gap, a film's efficiency would be 31.2%.", "Spin–orbit coupling, which is left out, narrows the least direct gap by 0.07 eV, and may move the onsets by as much."]}, "run_times": {"this_property": ["HSE06 single point with band energies (12 atoms, 60 k-points, bands at 1 k-point): 43 s on 16 vCPUs (AMD EPYC).", "r²SCAN+rVV10 single point with independent-particle optics, 2 runs (12 atoms, 5×5×5 k-mesh): 44 s (1 k-point for the optics, 19 empty bands) and 8.9 min (58 empty bands) on 4 vCPUs.", "Together these used 50 vCPU-minutes."]}}